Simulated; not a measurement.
{"formula": "VAu5", "space_group": "Cmmm", "property": "magnetocrystalline anisotropy and orbital moments", "method": {"name": "r²SCAN with spin–orbit coupling, in the projected form, by second variation, summed by tetrahedra", "program": "dft", "known_error": "On 20 ferromagnetic metals in our tests, given their measured structures and orders, it had the measured easy direction for 16 and the anisotropy constant within a factor of two for 10, but another order can reverse its sign. r²SCAN has no unique form for spins that can tilt. On 60 random magnets with small cells, in the DFT code but with smearing, older PAW data and coarser k-meshes, the spin–orbit part in its multicollinear form, which we trust less, differed from the projected form's by a median of 21%, and had the other sign for 6. In the projected form, second variation came within 10% of self-consistent runs for 56 of the 58 of those that had both."}, "notes": ["The anisotropy is for 0 K, and includes the dipolar energy. We haven't tested the orbital moments against measurements.", "The remaining notes are on the crystal's structure and ground state.", "r²SCAN can give a metal moments that are too large, or that the real one lacks, and can choose the wrong order."], "caution": "Some of these results are doubtful; see the notes after them.", "values": {"anisotropy_constant_MJ_per_m3": 0.0027, "anisotropy_energy_meV_per_magnetic_atom": 0.0017, "hard_axis": "[1 0.22 0]", "direction_is_clear_of_the_k_point_error": false, "orbital_moments_μB": {"spins along [1 −0.52 0]": {"V": 0.016}, "spins along c": {"V": 0.044}}}, "structure": {"cell": {"a": 4.17, "b": 12.298, "c": 4.03}, "sites": [["V", "2a", 0, 0, 0], ["Au", "2c", 0.5, 0, 0.5], ["Au", "4i", 0, 0.337, 0], ["Au", "4j", 0, 0.1628, 0.5]], "relaxed_in": "r²SCAN", "starting_structure": "a calculated one from the Alexandria database"}, "ground_state": {"method": "r²SCAN", "program": "dft", "energy_above_hull_meV_per_atom": 39, "magnetic_order": "antiferromagnetic"}, "notes_on_the_results": {"notes": ["In the calculated order, spins are opposed in all of the V–V pairs at 4.03 Å and in all at 4.17 Å. The real crystal's pattern can be another.", "Spin–orbit coupling is added to the collinear state by second variation. In r²SCAN the spin moments within atomic spheres are V ±2.53 μB.", "The easiest direction comes out as [1 −0.52 0]. Spins along c cost 0.002 meV per magnetic atom more, and along [1 0.22 0], the hardest, 1.774. The barrier between the first two is K = 0.003 MJ/m³, to within about 0.032 from the k-points and how they are summed. K is too near its error, so which direction is easier isn't settled. The order has less symmetry than the crystal, and this is for the domain whose spins are reversed by the shortest step along [1 −1 0] and kept by that along [110].", "In meV per magnetic atom, the energy along c less that along [1 −0.52 0] is made of +0.0165 from spin–orbit coupling in second variation with smearing, −0.0239 from removing the smearing and +0.0091 from the dipolar fields between the atoms (without a sample's shape). Half the change in each element's spin–orbit energy is V +0.1790, Au −0.2355. That splits what two elements cause together equally between them, and would add up to the first part if second order were exact. Here the shares add up to −0.0566, which is far from it, so they are at best a rough guide to which element causes the anisotropy.", "Orbital moments are means over a site's atoms, projected on orthogonalised (Löwdin) atomic orbitals, in second variation, and positive where parallel to the atom's spin.", "The elements' parts nearly cancel, so second variation may be far off a self-consistent result.", "The dipolar part is summed over the spin density of the run without spin–orbit coupling. It leaves out each atom's field on itself, taking an atom to be all the points that lie nearest to it. With touching spheres as the atoms, it would be +0.0090 meV per magnetic atom, in place of +0.0091.", "In its projected form, r²SCAN sees the spin density only along the direction that is being tested, so a tilt of the spins away from that direction has no exchange field.", "The finest k-mesh has 5,184 points. The directions' energies are summed on it by tetrahedra, which have no smearing but converge more slowly with the k-mesh. The density, the spin and orbital moments and the elements' shares have a Gaussian smearing of 0.1 eV. The PAW data and the cutoff, of 462 eV, are the defaults of the DFT code."]}, "run_times": {"this_property": ["r²SCAN single point (12 atoms, 192 k-points, spin-polarised): 36 s on 8 vCPUs (Intel Xeon).", "NumPy and SciPy, dipolar sum over the spin density: 5 s on 8 vCPUs (Intel Xeon).", "r²SCAN single point with force-theorem magnetic anisotropy, continued from the converged state, 2 runs (12 atoms, 192 k-points, spin-polarised): 4.6 min (1,536-point k-mesh for the non-self-consistent bands) and 12 min (5,184-point k-mesh for the non-self-consistent bands) on 8 vCPUs (Intel Xeon).", "Together these used 2.3 vCPU-hours."]}}